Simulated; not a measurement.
{"formula": "Sr2Cu3AuSb4", "space_group": "P-4m2", "property": "relaxed structure and formation energy", "method": {"name": "r²SCAN", "program": "dft", "known_error": "On compounds other than oxides and halides in our tests, it missed measured formation enthalpies by 0.06 eV per atom and volumes by 1.6% on average. Its competing phases and elements may have used any of our builds. Put on one zero, their energies agreed within 0.13 meV per atom in nine of ten, but about one magnetic run in fifty ended in another state."}, "notes": ["A learned potential took the relaxation's first steps, and DFT finished it. No distortion of lower symmetry was looked for, except any that an order of spins or orbitals brings, so the crystal may be unstable against one.", "The values with spin–orbit coupling rest on a further run, with no atom moved. All the others leave it out.", "The hull is built from a list of measured and predicted phases of these elements, in the same method. Most of those were relaxed by a learned potential and then loosely by DFT, which in a few left the potential's cell as it was.", "In our tests the cohesive energies of 22 transition metals missed by 0.4 eV per atom on average, and a compound carries its elements' errors in proportion.", "The states at the Fermi level are averaged over about 0.1 eV.", "A label such as Cu1 counts that element's sites, in the structure's order.", "The formation energy is relative to fcc Sr (ferromagnetic in r²SCAN, unlike the real metal; the moments lower that metal by about 8 meV per Sr atom), fcc Cu, fcc Au and rhombohedral Sb.", "Our list of phases has no other structure of this formula, so none was compared."], "values": {"formation_energy_eV_per_atom": -0.515, "energy_above_hull_meV_per_atom": 43, "cohesive_energy_eV_per_atom": 3.4, "band_gap_eV": 0.0, "states_at_fermi_level_per_eV_per_atom": 0.32, "unenhanced_sommerfeld_coefficient_mJ_per_K2_per_mol_of_atoms": 0.75, "density_g_per_cm3": 7.51, "volume_Å3_per_atom": 23.23, "magnetic_order": "none", "formation_energy_with_spin_orbit_eV_per_atom": -0.515, "band_gap_with_spin_orbit_eV": 0.0, "states_at_fermi_level_with_spin_orbit_per_eV_per_atom": 0.32, "dimensions_of_bonding": 3, "is_polar": false, "nearest_neighbours_Å": {"Cu–Sb": 2.56, "Au–Sb": 2.75, "Sr–Sb": 3.46}, "neighbours": {"Sr": "8 Sb (4 at 3.46 and 4 at 3.64 Å), 6 Cu (2 at 3.49 and 4 at 3.57 Å) and 2 Au at 3.49 Å [1 more Sb at 4.12 Å]", "Cu1": "4 Sb at 2.75 Å, 4 Au at 3.27 Å and 4 Sr at 3.49 Å", "Cu2": "5 Sb (1 at 2.56 and 4 at 2.69 Å) and 4 Sr at 3.57 Å", "Au": "4 Sb at 2.75 Å, 4 Cu at 3.27 Å and 4 Sr at 3.49 Å", "Sb1 and Sb2": "4 Cu at 2.69 Å, 4 Sb at 3.27 Å and 4 Sr at 3.64 Å [distorted cuboctahedron]", "Sb3": "3 Cu (1 at 2.56 and 2 at 2.75 Å), 2 Au at 2.75 Å and 4 Sr at 3.46 Å [1 more Sr at 4.12 Å]"}, "lowest_mixture_of_other_formulas": [{"formula": "SrCu2Sb2", "space_group": "P4/nmm", "share_of_atoms": 0.5, "formation_energy_eV_per_atom": -0.503, "structure_is_from": "the Materials Project"}, {"formula": "SrAuSb", "space_group": "P6_3/mmc", "share_of_atoms": 0.3, "formation_energy_eV_per_atom": -1.019}, {"formula": "Cu", "share_of_atoms": 0.1}, {"formula": "Sb", "share_of_atoms": 0.1}], "energy_above_that_mixture_meV_per_atom": 43}, "structure": {"cell": {"a": 4.623, "c": 10.868}, "sites": [["Sr", "2g", 0, 0.5, 0.2412], ["Cu", "1a", 0, 0, 0], ["Cu", "2g", 0, 0.5, 0.6269], ["Au", "1b", 0.5, 0.5, 0], ["Sb", "1c", 0.5, 0.5, 0.5], ["Sb", "1d", 0, 0, 0.5], ["Sb", "2g", 0, 0.5, 0.8622]], "relaxed_in": "r²SCAN", "before_relaxation": {"source": "a calculated one from the Alexandria database", "space_group": "P-4m2", "cell": {"a": 4.698, "c": 10.792}, "sites": [["Sr", "2g", 0, 0.5, 0.2412], ["Cu", "1a", 0, 0, 0], ["Cu", "2g", 0, 0.5, 0.6253], ["Au", "1b", 0.5, 0.5, 0], ["Sb", "1c", 0.5, 0.5, 0.5], ["Sb", "1d", 0, 0, 0.5], ["Sb", "2g", 0, 0.5, 0.8636]]}}, "notes_on_the_results": {"notes": ["No lower state came from starting with parallel spins."]}, "run_times": {"relaxation_and_ground_state": ["The learned potential PET-MAD, first guess at the structure, which DFT may not use (10 atoms): 15 s on 4 vCPUs (AMD EPYC).", "r²SCAN single point, 5 runs (10 atoms): from 12 s (128 k-points, light settings) to 20 s (128 k-points, spin-polarised, light settings) on 4 vCPUs (AMD EPYC), summing to 89 s.", "r²SCAN relaxation (10 atoms, 192 k-points, 4 steps): 8 s on 16 vCPUs (AMD EPYC).", "r²SCAN single point with band energies (10 atoms, 196 k-points, bands at 111 k-points): 16 s on 16 vCPUs (AMD EPYC).", "r²SCAN single point with density of states (10 atoms, 147 k-points, 1,176-point k-mesh for the density of states): 19 s on 16 vCPUs (AMD EPYC).", "r²SCAN+SOC single point with density of states (10 atoms, 147 k-points, 1,176-point k-mesh for the density of states): 51 s on 16 vCPUs (AMD EPYC).", "Together these used 32 vCPU-minutes."]}}